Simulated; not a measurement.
{"formula": "Hf2PtZn", "space_group": "P4/mmm", "property": "relaxed structure and formation energy", "method": {"name": "r²SCAN", "program": "dft", "known_error": "On alloys and other crystals with few anions or none in our tests, it missed measured formation enthalpies by 0.05 eV per atom and volumes by 1.5% on average. Its competing phases and elements may have used any of our builds. Put on one zero, their energies agreed within 0.13 meV per atom in nine of ten, but about one magnetic run in fifty ended in another state."}, "notes": ["A learned potential took the relaxation's first steps, and DFT finished it. No distortion of lower symmetry was looked for, except any that an order of spins or orbitals brings, so the crystal may be unstable against one.", "The values with spin–orbit coupling rest on a further run, with no atom moved. All the others leave it out.", "The hull is built from a list of measured and predicted phases of these elements, in the same method. Most of those were relaxed by a learned potential and then loosely by DFT, which in a few left the potential's cell as it was.", "In our tests the cohesive energies of 22 transition metals missed by 0.4 eV per atom on average, and a compound carries its elements' errors in proportion.", "The states at the Fermi level are averaged over about 0.1 eV.", "The formation energy is relative to hcp Hf, fcc Pt and hcp Zn.", "Our list of phases has no other structure of this formula, so none was compared."], "values": {"formation_energy_eV_per_atom": -0.625, "energy_above_hull_meV_per_atom": 109, "cohesive_energy_eV_per_atom": 5.59, "band_gap_eV": 0.0, "states_at_fermi_level_per_eV_per_atom": 0.66, "unenhanced_sommerfeld_coefficient_mJ_per_K2_per_mol_of_atoms": 1.56, "density_g_per_cm3": 14.31, "volume_Å3_per_atom": 17.91, "magnetic_order": "none", "formation_energy_with_spin_orbit_eV_per_atom": -0.624, "band_gap_with_spin_orbit_eV": 0.0, "states_at_fermi_level_with_spin_orbit_per_eV_per_atom": 0.66, "dimensions_of_bonding": 3, "is_polar": false, "nearest_neighbours_Å": {"Hf–Pt": 2.85, "Hf–Zn": 2.86}, "neighbours": {"Hf": "4 Pt at 2.85 Å, 4 Zn at 2.86 Å and 6 Hf (1 at 3.16, 1 at 3.17 and 4 at 3.36 Å)", "Pt": "8 Hf at 2.85 Å, 2 Zn at 3.16 Å and 4 Pt at 3.36 Å", "Zn": "8 Hf at 2.86 Å and 2 Pt at 3.16 Å"}, "shortest_distances_of_other_pairs_Å": {"Zn–Zn": 3.36}, "lowest_mixture_of_other_formulas": [{"formula": "HfPt", "space_group": "Cmcm", "share_of_atoms": 0.5, "formation_energy_eV_per_atom": -1.221, "structure_is_from": "the Materials Project"}, {"formula": "Hf6Zn7", "space_group": "R-3m", "share_of_atoms": 0.406, "formation_energy_eV_per_atom": -0.256, "structure_is_from": "OQMD"}, {"formula": "Hf2Zn", "space_group": "I4/mmm", "share_of_atoms": 0.094, "formation_energy_eV_per_atom": -0.202, "structure_is_from": "the Materials Project"}], "energy_above_that_mixture_meV_per_atom": 109}, "structure": {"cell": {"a": 3.364, "c": 6.329}, "sites": [["Hf", "2g", 0, 0, 0.2493], ["Pt", "1c", 0.5, 0.5, 0], ["Zn", "1d", 0.5, 0.5, 0.5]], "relaxed_in": "r²SCAN", "before_relaxation": {"source": "a calculated one from the Alexandria database", "space_group": "P4/mmm", "cell": {"a": 3.383, "c": 6.362}, "sites": [["Hf", "2g", 0, 0, 0.2486], ["Pt", "1c", 0.5, 0.5, 0], ["Zn", "1d", 0.5, 0.5, 0.5]]}}, "notes_on_the_results": {"notes": ["No lower state came from starting with parallel or opposed spins."]}, "run_times": {"relaxation_and_ground_state": ["The learned potential PET-MAD, first guess at the structure, which DFT may not use (4 atoms): 11 s on 4 vCPUs (Intel Xeon).", "r²SCAN single point, 11 runs: from 8 s (4 atoms, 432 k-points, light settings) to 41 s (8 atoms, 256 k-points, spin-polarised, light settings) on 4 vCPUs (Intel Xeon), summing to 3.4 min.", "r²SCAN relaxation (4 atoms, 512 k-points, 5 steps): 13 s on 4 vCPUs (Intel Xeon).", "r²SCAN relaxation (4 atoms, 2,800 k-points, 5 steps): 19 s on 16 vCPUs (Intel Xeon).", "r²SCAN single point with band energies (4 atoms, 576 k-points, bands at 269 k-points): 17 s on 4 vCPUs (Intel Xeon).", "r²SCAN single point with density of states (4 atoms, 2,000 k-points): 22 s on 4 vCPUs (Intel Xeon).", "r²SCAN+SOC single point with density of states (4 atoms, 2,000 k-points): 16 s on 16 vCPUs (Intel Xeon).", "Together these used 27 vCPU-minutes."]}}